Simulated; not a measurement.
{"formula": "Sc2InS", "space_group": "R-3m", "property": "orbital make-up of the electronic states", "method": {"name": "r²SCAN, with Löwdin's projections of the states", "program": "our DFT code", "known_error": "In our tests on 61 crystals, our DFT code and VASP agreed within 0.05 eV on a centre and 1 point on a share nine times in ten, but another choice of orbitals often changes a share by 10 to 60% of itself, and typically moves a centre by 0.1 eV, or by 0.3 for an early metal's d and 0.7 for a metal's p."}, "notes": ["Our DFT code projects the states on free atoms' orbitals, made orthogonal by Löwdin's method, and our own script averages over energy, so counts and shares are approximate.", "A shell's centre is the mean energy of the middle 80% of its filled states, over all its element's atoms, and its marks are the means around their 10% and 90% points. Its count includes its share of the bonds, so a formally empty shell has one too.", "Energies are from the Fermi level, and states are counted down to −17 eV. A shell may have gaps between its marks, so its centre is a mean and needn't be a level. Weight in a distant band can pull a mark far out, and the centre too.", "Densities of states are of both spins, and are converged to about 5%, except beside narrow peaks and in dips. Those at the Fermi level are averaged over about 0.1 eV, so beside a steep edge they take in its tail.", "The rest of the states lies in shells that aren't named, such as most elements' outer s, or in no orbital, as between the atoms. Most metals' empty p shells aren't projected on, so their neighbours' counts and shares take in part of that weight.", "The d shell of Sc is wide enough to take in part of the neighbours' states, so its weight in the filled states and at the Fermi level can be too high.", "These states are calculated without spin–orbit coupling, which would split In 5p."], "values": {"filled_shells": {"Sc 3d": {"electrons_per_atom": 1.9, "centre_eV": -2.4, "lower_mark_eV": -7.5, "upper_mark_eV": -0.2}, "In 5s": {"electrons_per_atom": 1.3, "centre_eV": -5.36, "lower_mark_eV": -7.4, "upper_mark_eV": -3.1}, "In 5p": {"electrons_per_atom": 2.4, "centre_eV": -2.04, "lower_mark_eV": -5.9, "upper_mark_eV": -0.6}, "S 3p": {"electrons_per_atom": 4.7, "centre_eV": -5.47, "lower_mark_eV": -6.7, "upper_mark_eV": -4.4}}, "states_at_the_fermi_level_per_eV_per_atom": 0.5, "mean_states_per_eV_per_atom_in_ranges_from_the_fermi_level": {"−1.5 to 0 eV": 0.51, "−0.3 to 0 eV": 0.53, "0 to 0.3 eV": 0.41, "0 to 1.5 eV": 0.71}, "shares_at_the_fermi_level_percent": {"Sc 3d": 77, "In 5p": 13, "S 3p": 2, "In 5s": 1, "the rest": 7}, "states_at_the_fermi_level_per_eV_per_atom_of_its_element": {"Sc 3d": 0.76, "In 5s": 0.02, "In 5p": 0.27, "S 3p": 0.032}}, "structure": {"cell": {"a": 3.573, "c": 22.65}, "sites": [["Sc", "6c", 0, 0, 0.2326], ["In", "3a", 0, 0, 0], ["S", "3b", 0, 0, 0.5]], "relaxed_in": "r²SCAN", "starting_structure": "a calculated one from the Alexandria database"}, "ground_state": {"method": "r²SCAN", "program": "our DFT code", "energy_above_hull_meV_per_atom": 23, "magnetic_order": "none"}, "notes_on_the_results": {"notes": ["Within 1.5 eV of the Fermi level the density of states, per eV and atom and averaged over about 0.1 eV, is highest (1.42) at the upper end of that range. Within 1.5 eV of the Fermi level it is lowest (0.36) at +0.40 eV."]}, "run_times": {"this_property": ["Our DFT code, r²SCAN single point with density of states (4 atoms, 12×12×12 k-mesh, 21×21×21 k-mesh for the density of states): 9 s on 16 vCPUs (AMD EPYC)."]}}